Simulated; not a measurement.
{"material": "amorphous Hf₈₂Sc₁₂Si₆ oxynitride with 30% N", "nominal_atomic_percent": {"Hf": 30.52, "N": 18.83, "O": 43.95, "Sc": 4.47, "Si": 2.23}, "how_its_cells_were_made": "The learned potential PET-MAD-S 1.6 cooled 6 melts of about 100 atoms (starting temperature 4300 to 4500 K) at 95 to 880 K/ps, with its pressure corrected to DFT's, to 45% of their starting temperature, and then to 300 K in a few ps. VASP, in r²SCAN+rVV10 without spin, then relaxed each glass's atoms and volume at 0 K. Springs kept the hot anions from pairing. So fast a quench leaves more disorder than a real glass has, and the composition may really crystallise or unmix.", "cells": 6, "density": {"method": "The volume that VASP's r²SCAN+rVV10 gave after the learned potential's quench.", "known_error": "It was 4% from the measured density (root mean square) in 45 oxide glasses and dense films.", "g_per_cm3": 8.82}, "thermal_conductivity": {"method": "Calculated by the harmonic theory of Allen and Feldman, in r²SCAN+rVV10 without spin, by our plane-wave PAW DFT code. That relaxed each cell's atoms again at its volume, to 0.003 eV/Å, and found its force constants by perturbation theory, at 500 eV and Γ. They were interpolated to 4×4×4 wavevectors, with the long-ranged forces of the Born charges. A mode's diffusivity sums its couplings to the others by the heat flux, and we gave that sum's delta function a Gaussian's standard deviation of 1.1 to 1.2 meV, which is four spacings of the lower half of the modes. The modes have Bose–Einstein statistics, and the structure is frozen at every temperature. Anharmonicity, the long free paths of sound waves, any electrons' heat and a film's interfaces are left out.", "known_error": "It usually reads low, and it failed its check on films. For about 55 bulk oxide glasses at room temperature, it gave a median 0.8 of the measured value, and 0.65 to 1.1 for eight in ten. About a quarter of those were measured as diffusivities, which we multiplied by our own heat capacities. For 19 oxide and nitride films the median was 0.8 too, but that range was 0.5 to 1.6, and it predicted the changes between one laboratory's films no better than assuming none. In–Zn and In–Ga–Zn oxides read 0.45 to 0.75, and no oxide of Hf or Zr could be checked. Other temperatures are nearly unchecked, and the cold values can be much lower still, as Si₃N₄'s was at 100 K.", "numerical_tests": "In tests on three to fourteen oxide cells each, other k-points, a higher cutoff or HSE06 moved the value at 300 K by under 2%. Twice the atoms moved Al₂O₃'s by 2%, and SiO₂'s by −1 ± 8%. VASP's force constants, with our own sum, agreed within 3% in two cells.", "cautions": ["Some of these results are doubtful; see the notes after them."], "at_300_k_w_per_m_k": 0.795, "its_standard_error_over_the_cells": 0.008, "by_cell_at_300_k_w_per_m_k": {"1": 0.819, "2": 0.799, "3": 0.766, "4": 0.783, "5": 0.793, "6": 0.813}, "thermal_diffusivity_at_300_k_mm2_per_s": 0.324, "by_temperature_w_per_m_k": {"100 K": 0.394, "150 K": 0.539, "200 K": 0.652, "250 K": 0.735, "300 K": 0.795, "400 K": 0.872, "500 K": 0.914, "600 K": 0.94}, "notes_on_the_results": {"cautions": ["In cells 1, 5 and 6, some interpolated modes away from Γ are imaginary, and are left out."]}}, "minimum_thermal_conductivity": {"method": "Cahill and Pohl's formula, for comparison, with the speeds of sound from Voigt's averages of VASP's r²SCAN+rVV10 elastic constants. For those a learned potential proposed how the ions follow a strain.", "known_error": "For about 75 oxides and nitrides, the value at 300 K was a median 1.0 times the measured one, and 0.7 to 1.6 for eight in ten. Such cells' Young's moduli average about a fifth under the measured ones, so the speeds are probably a tenth low.", "longitudinal_and_transverse_speeds_km_per_s": [4.78, 2.47], "at_300_k_w_per_m_k": 0.9, "at_high_temperature_w_per_m_k": 1.0}, "thermodynamics": {"method": "Our harmonic sums over the same r²SCAN+rVV10 modes of our DFT code, at constant volume.", "known_error": "They weren't checked against measurements. They leave out anharmonicity, expansion, the glass transition and the configurational entropy.", "heat_capacity_j_per_g_k": {"100 K": 0.118, "150 K": 0.174, "200 K": 0.219, "250 K": 0.253, "300 K": 0.278, "400 K": 0.311, "500 K": 0.33, "600 K": 0.342}, "vibrational_entropy_at_300_k_j_per_k_and_mole_of_atoms": 20.1, "zero_point_energy_mev_per_atom": 69.6}, "vibrations": {"method": "Our sums over the same harmonic r²SCAN+rVV10 modes and Allen–Feldman diffusivities of our DFT code, with the cells pooled. A participation ratio is 1 where all atoms share a mode's energy equally.", "known_error": "They weren't checked against measurements. In four cells of various glasses, VASP's wavenumbers agreed within about 5 cm⁻¹ (root mean square). So small a cell describes the lowest band poorly, and overstates a localised mode's participation ratio.", "columns": ["per cent of the modes", "their mean diffusivity in mm²/s", "per cent of the conductivity at 300 K", "their mean participation ratio at Γ", "per cent of the infrared intensity at Γ, by the Born charges of every cell"], "by_wavenumber_per_cm": {"0 to 100": [10.2, 0.523, 21.9, 0.22, 1.0], "100 to 200": [19.3, 0.348, 26.6, 0.28, 4.4], "200 to 300": [14.1, 0.245, 12.7, 0.33, 15.2], "300 to 400": [12.7, 0.283, 11.7, 0.3, 24.7], "400 to 500": [13.5, 0.306, 11.8, 0.31, 23.3], "500 to 600": [12.1, 0.291, 8.5, 0.29, 16.4], "600 to 700": [7.6, 0.289, 4.3, 0.26, 5.8], "700 to 800": [6.5, 0.216, 2.2, 0.18, 4.0], "800 to 900": [2.7, 0.077, 0.3, 0.06, 2.7], "900 to 1000": [1.1, 0.043, 0.0, 0.03, 1.7], "1000 to 1100": [0.3, 0.041, 0.0, 0.02, 0.7]}}, "dielectric_response": {"method": "Perturbation theory in r²SCAN+rVV10 by our DFT code, on a shifted 2×2×2 mesh, with the ions' part from the harmonic modes at Γ. One soft mode can dominate that part in a cell, so these are medians over every cell.", "known_error": "These weren't themselves checked against measurements. In 356 oxide cells both constants were a median 2% above those of a method in VASP, whose static constant erred by about 25% against measured oxides. That one was 1.6 to 1.8 times too high for five of nine films with much La or Zr, and only 0.4 to 0.6 of the four highest measured constants, those of Nb₂O₅, SrTa₂O₆, LaLuO₃ and a bismuth borate.", "electronic_dielectric_constant": 5.23, "static_dielectric_constant": 24.4, "mean_born_charges_e": {"Hf": 4.87, "N": -3.17, "O": -2.6, "Sc": 3.89, "Si": 3.46}}, "notes_on_the_results": {"remarks": ["2 of the 6 melts showed Bragg peaks at first, and ended amorphous only when cooled again, faster."]}, "run_times": ["r²SCAN+rVV10 relaxation, perturbation theory with a field and Allen–Feldman sums in our DFT code, 6 runs (97 to 105 atoms): 587 to 1,063 s each on 16 vCPUs (AMD EPYC)."]}